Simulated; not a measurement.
{"formula": "Sc5GeBi4", "space_group": "I4/m", "property": "orbital make-up of the electronic states", "method": {"name": "r²SCAN+rVV10, with Löwdin's projections of the states", "program": "our DFT code", "known_error": "In our tests on 61 crystals, our DFT code and VASP agreed within 0.05 eV on a centre and 1 point on a share nine times in ten, but another choice of orbitals often changes a share by 10 to 60% of itself, and typically moves a centre by 0.1 eV, or by 0.3 for an early metal's d and 0.7 for a metal's p."}, "notes": ["Our DFT code projects the states on free atoms' orbitals, made orthogonal by Löwdin's method, and our own script averages over energy, so counts and shares are approximate.", "A shell's centre is the mean energy of the middle 80% of its filled states, over all its element's atoms, and its marks are the means around their 10% and 90% points. Its count includes its share of the bonds, so a formally empty shell has one too.", "Energies are from the Fermi level, and states are counted down to −17 eV. A shell may have gaps between its marks, so its centre is a mean and needn't be a level. Weight in a distant band can pull a mark far out, and the centre too.", "Densities of states are of both spins, and are converged to about 5%, except beside narrow peaks and in dips. Those at the Fermi level are averaged over about 0.1 eV, so beside a steep edge they take in its tail.", "The rest of the states lies in shells that aren't named, such as most elements' outer s, or in no orbital, as between the atoms. Most metals' empty p shells aren't projected on, so their neighbours' counts and shares take in part of that weight.", "The d shell of Sc is wide enough to take in part of the neighbours' states, so its weight in the filled states and at the Fermi level can be too high.", "These states are calculated without spin–orbit coupling, which would split Bi 6p."], "values": {"filled_shells": {"Sc 3d": {"electrons_per_atom": 1.8, "centre_eV": -1.56, "lower_mark_eV": null, "upper_mark_eV": -0.5}, "Ge 4s": {"electrons_per_atom": 1.5, "centre_eV": -7.82, "lower_mark_eV": -7.9, "upper_mark_eV": -6.5}, "Ge 4p": {"electrons_per_atom": 3.4, "centre_eV": -1.41, "lower_mark_eV": -3.3, "upper_mark_eV": -0.5}, "Bi 6s": {"electrons_per_atom": 1.7, "centre_eV": -10.62, "lower_mark_eV": -11.2, "upper_mark_eV": -9.4}, "Bi 6p": {"electrons_per_atom": 3.9, "centre_eV": -2.09, "lower_mark_eV": -3.6, "upper_mark_eV": -0.7}}, "states_at_the_fermi_level_per_eV_per_atom": 0.22, "mean_states_per_eV_per_atom_in_ranges_from_the_fermi_level": {"−1.5 to 0 eV": 0.93, "−0.3 to 0 eV": 0.32, "0 to 0.3 eV": 0.17, "0 to 1.5 eV": 0.3}, "shares_at_the_fermi_level_percent": {"Sc 3d": 45, "Bi 6p": 41, "Ge 4p": 11, "the rest": 2}, "states_at_the_fermi_level_per_eV_per_atom_of_its_element": {"Sc 3d": 0.2, "Ge 4s": 0.002, "Ge 4p": 0.25, "Bi 6s": 0.002, "Bi 6p": 0.23}}, "structure": {"cell": {"a": 9.307, "c": 5.902}, "sites": [["Sc", "2a", 0, 0, 0], ["Sc", "8h", 0.2207, 0.4027, 0], ["Ge", "2b", 0, 0, 0.5], ["Bi", "8h", 0.0925, 0.6958, 0]], "relaxed_in": "r²SCAN+rVV10", "starting_structure": "a calculated one from the Alexandria database"}, "ground_state": {"method": "r²SCAN+rVV10", "program": "our DFT code", "energy_above_hull_meV_per_atom": 60, "magnetic_order": "none"}, "notes_on_the_results": {"notes": ["Part of Sc 3d lies far down, among the s bands, which pull its lower mark down to −5.7 eV, so that isn't given as a value.", "Within 1.5 eV of the Fermi level the density of states, per eV and atom and averaged over about 0.1 eV, is highest (1.62) at −1.10 eV. It stays above half of that from −1.53 to −0.53 eV, which reaches beyond those 1.5 eV. Within 1.5 eV of the Fermi level it is lowest (0.15) at +0.30 eV."]}, "run_times": {"this_property": ["Our DFT code, r²SCAN+rVV10 single point with density of states (10 atoms, 7×7×7 k-mesh, 13×13×13 k-mesh for the density of states): 43 s on 16 vCPUs (AMD EPYC)."]}}